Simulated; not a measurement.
{"formula": "AgPF6", "space_group": "R-3", "property": "refractive index and optical absorption", "method": {"name": "r²SCAN by independent particles, moved to HSE06's gap, without excitons, local fields, phonons or spin–orbit coupling", "program": "dft", "known_error": "In our tests on 54 crystals with direct gaps over 1.2 eV, it missed the refractive index measured below the gap by 3% on average, while Abbe numbers were about a quarter too high, and absorption near the edge was often only half the measured."}, "notes": ["The onsets rest on HSE06's gap, which is too narrow in such halides, and leave out excitons, which lower a real edge and so take back part of that error. In our tests on five, that gap lay from 1.5 eV under the measured edge of absorption to 0.3 above it.", "The remaining notes are on the crystal's structure and ground state.", "r²SCAN puts Cu's and Ag's filled d levels too high, so such a compound's gap is typically 1 to 2 eV too narrow, and can close."], "caution": "Some of these results are doubtful; see the notes after them.", "values": {"refractive_index_at_long_wavelengths": 1.45, "electronic_permittivity": 2.09, "refractive_index_at_589_nm": 1.45, "birefringence_at_long_wavelengths": 0.001, "birefringence_at_589_nm": 0.001, "abbe_number": 110, "onset_of_direct_absorption_at_1_per_μm_eV": 6.6, "onset_above_band_gap_eV": 0.93, "onset_of_direct_absorption_at_10_per_μm_eV": 9.26, "direct_absorption_at_589_nm_per_μm": 0, "efficiency_of_an_ideal_solar_cell_0.5_μm_thick_by_direct_absorption_percent": 0.0}, "structure": {"cell": {"a": 5.048, "c": 13.961}, "sites": [["Ag", "3a", 0, 0, 0], ["P", "3b", 0, 0, 0.5], ["F", "18f", 0.0516, 0.2838, 0.4332]], "relaxed_in": "r²SCAN", "starting_structure": "a calculated one from the Alexandria database"}, "ground_state": {"method": "r²SCAN", "program": "dft", "energy_above_hull_meV_per_atom": 0, "magnetic_order": "none"}, "notes_on_the_results": {"notes": ["Every transition is moved up by 1.67 eV, which makes the least direct gap 5.70 eV, as in HSE06. The band gap in HSE06 is 5.67 eV, and without phonons nothing is absorbed between the two.", "The transition across r²SCAN's least direct gap, at Γ, is forbidden or nearly so: its Kane energy 2|p|²/m is under 0.01 eV. No transition at that point up to 3.0 eV higher has a mean Kane energy of 1 eV.", "Direct absorption that is under 1 per μm, but can still matter in a thick piece, begins at the least direct gap of 5.70 eV.", "The polarisations' onsets lie close together: their spread, from where one reaches 1 per μm to where all do, is 0.02 eV.", "Up to 13 eV, the mean ε₂, smoothed, has peaks of 1.3 at 10.0 eV, 0.89 at 11.2 eV and 1.5 at 12.1 eV.", "Spin–orbit coupling, which is left out, narrows the least direct gap by 0.11 eV, and may move the onsets by as much.", "The remaining notes are on the crystal's structure and ground state.", "Learned potentials relaxed some other structures of this formula and put them higher, and DFT didn't calculate them, so one may still be lower."]}, "run_times": {"this_property": ["HSE06 single point (8 atoms, 4×4×4 k-mesh): 6 s on 16 vCPUs (AMD EPYC).", "r²SCAN single point with independent-particle optics, 2 runs (8 atoms, 196 k-points): 6 s (1 k-point for the optics, 15 empty bands) and 71 s (24 empty bands) on 4 vCPUs (AMD EPYC).", "Together these used 6.7 vCPU-minutes."]}}